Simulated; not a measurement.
{"formula": "Li4RhZrO6", "space_group": "C2", "property": "a calculation that gave no result", "of": {"calculation": "magnetocrystalline anisotropy", "settings": {"functional": "r2SCAN", "self-consistent": false}}, "method": {"name": "magnetocrystalline anisotropy, for the crystal as relaxed in r²SCAN", "program": "dft"}, "notes": ["The remaining notes are on the crystal's structure and ground state.", "r²SCAN can choose the wrong magnetic order, or give one to a crystal that really has none."], "caution": "The crystal's structure or ground state is in some doubt; see the notes after the results.", "structure": {"cell": {"a": 5.175, "b": 8.994, "c": 5.169, "beta": 108.62}, "sites": [["Li", "2a", 0, 0, 0], ["Li", "2a", 0, 0.3129, 0], ["Li", "2a", 0, 0.6856, 0], ["Li", "2b", 0, 0.1617, 0.5], ["Rh", "2b", 0, 0.8282, 0.5], ["Zr", "2b", 0, 0.4989, 0.5], ["O", "4c", 0.235, 0.6673, 0.744], ["O", "4c", 0.2417, 0.8319, 0.2666], ["O", "4c", 0.2401, 0.9861, 0.7359]], "relaxed_in": "r²SCAN", "starting_structure": "a calculated one from the Open Quantum Materials Database"}, "ground_state": {"method": "r²SCAN", "program": "dft", "energy_above_hull_meV_per_atom": 29, "magnetic_order": "ferromagnetic", "kind_of_order_is_decided_in_this_method": false}, "notes_on_the_results": {"notes": ["The anisotropy is not settled, since second variation couldn't be solved, and self-consistent runs alone aren't made for an order of so low a symmetry. The finest k-mesh has 72 points, with a smearing of 0.05 eV.", "The remaining notes are on the crystal's structure and ground state.", "The magnetic order is undecided, since an order that lay near or below parallel spins in rougher runs has no final run on this structure.", "A distortion to a lower symmetry strains the crystal by up to 0.3% and shifts atoms by up to 0.05 Å, which is averaged out in the structure that is given.", "Without a U, the gap in r²SCAN of a compound with moments on an open d shell can be several times too narrow.", "The ground state leaves out spin–orbit coupling, which is strong on Rh, and can change or remove the moments, and with them the order and any gap."]}, "run_times": {"this_calculation": ["r²SCAN single point with force-theorem magnetic anisotropy, stopped by an error (24 atoms, 72 k-points, spin-polarised): 50 s on 16 vCPUs (AMD EPYC).", "r²SCAN single point (24 atoms, 72 k-points, spin-polarised): 74 s on 16 vCPUs (Intel Xeon).", "pymatgen, Ewald sums of magnetic dipoles: 1 s on 4 vCPUs (Intel Xeon).", "Together these used 33 vCPU-minutes."]}}